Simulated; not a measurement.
{"formula": "TlMoHBr6", "space_group": "C2", "property": "electric field gradients and quadrupole couplings", "method": {"name": "r²SCAN+U+rVV10 (U = 2.7 eV on Mo)", "program": "dft", "known_error": "In our tests on 74 crystals, none a known magnet or with a U, 83 quadrupole couplings lay typically 10% from the measured ones, but small ones can be far off, and in four salts with nearly degenerate d orbitals Fe's Mössbauer splittings were mostly 1.6 to 3 times too large."}, "notes": ["The gradients are for atoms at rest. Vzz is the tensor's principal value of largest size. A coupling is the size of eQVzz/h, for the isotope's tabulated quadrupole moment Q (Stone, IAEA, INDC(NDS)-0833, 2021). A site's number counts its element's sites in the structure's order.", "Spin–orbit coupling is left out, which can move the gradients at and beside Tl. In our tests it moved some heavy elements' by next to nothing, and Bi's in Bi₂Se₃ by over half.", "We haven't compared a gradient at Tl with measurement, so the known error doesn't cover it.", "The gradients are those of the magnetic state, whose order, uneven filling of the orbitals or slight distortion can give a site a gradient or an asymmetry that the structure's symmetry forbids. Where it makes a site's atoms differ, the largest is given. An NQR line leaves out the hyperfine field of that order, which would split it.", "Our tests had no ²H.", "The remaining notes are on the crystal's structure and ground state.", "r²SCAN+U+rVV10 can choose the wrong magnetic order, or give one to a crystal that really has none."], "caution": "The crystal's structure or ground state is in some doubt; see the notes after the results.", "structure": {"cell": {"a": 6.924, "b": 12.813, "c": 6.562, "beta": 112.99}, "sites": [["Tl", "2a", 0, 0, 0], ["Mo", "2a", 0, 0.3086, 0], ["H", "2b", 0, 0.3092, 0.5], ["Br", "4c", 0.2131, 0.3018, 0.7438], ["Br", "4c", 0.237, 0.4542, 0.2486], ["Br", "4c", 0.2446, 0.6693, 0.7508]], "relaxed_in": "r²SCAN+U+rVV10 (U = 2.7 eV on Mo)", "starting_structure": "a calculated one from the Alexandria database"}, "values": {"sites": {"Tl": {"Vzz_1e21_V_per_m2": 8.56, "asymmetry": 0.56}, "Mo": {"Vzz_1e21_V_per_m2": 4.36, "asymmetry": 0.08, "isotope": "95Mo", "quadrupole_coupling_size_MHz": 2.32, "highest_NQR_line_MHz": 0.695}, "H": {"Vzz_1e21_V_per_m2": 0.51, "asymmetry": 0.17, "isotope": "2H", "quadrupole_coupling_size_MHz": 0.035, "highest_NQR_line_MHz": 0.028}, "Br1": {"Vzz_1e21_V_per_m2": -26.3, "asymmetry": 0.69, "Vzz_axis": "along b", "isotope": "79Br", "quadrupole_coupling_size_MHz": 196, "highest_NQR_line_MHz": 106}, "Br2": {"Vzz_1e21_V_per_m2": -28.3, "asymmetry": 0.37, "Vzz_axis": "at 89° to its shortest bond (to Mo)", "isotope": "79Br", "quadrupole_coupling_size_MHz": 211, "highest_NQR_line_MHz": 108}, "Br3": {"Vzz_1e21_V_per_m2": -25.7, "asymmetry": 0.35, "Vzz_axis": "at 90° to its shortest bond (to Mo)", "isotope": "79Br", "quadrupole_coupling_size_MHz": 192, "highest_NQR_line_MHz": 97.9}}}, "ground_state": {"method": "r²SCAN+U+rVV10", "program": "dft", "energy_above_hull_meV_per_atom": 69, "magnetic_order": "antiferromagnetic"}, "notes_on_the_results": {"notes": ["By Löwdin's projections, Br1's p orbital along the axis of Vzz holds 1.90 electrons, and the two across it 1.65 each on average; Br2's p orbital along the axis of Vzz holds 1.94 electrons, and the two across it 1.69 each on average; Br3's p orbital along the axis of Vzz holds 1.93 electrons, and the two across it 1.69 each on average. These counts move charge from anions to cations, so they compare only between sites with like neighbours, and to about 0.03 electron. In our tests such counts followed large changes of a gradient, but not always those of about 10%.", "The remaining notes are on the crystal's structure and ground state.", "The crystal's relaxation began in space group P1 with 9 atoms in the primitive cell, and ended within 0.03 Å of the higher symmetry of space group C2.", "The gap in r²SCAN+U+rVV10 may be too narrow, but a U on Mo or W can also open a gap in a crystal that is really a metal."]}, "run_times": {"this_property": ["r²SCAN+U+rVV10 single point with electric field gradients (18 atoms, 90 k-points, spin-polarised): 75 s on 16 vCPUs (Intel Xeon).", "r²SCAN+U+rVV10 single point (18 atoms, 90 k-points, spin-polarised): 2.4 min on 16 vCPUs (Intel Xeon).", "Together these used 58 vCPU-minutes."]}}